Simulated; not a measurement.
{"formula": "Bi2Sb2Po3Se3", "space_group": "R3m", "property": "relaxed structure and formation energy", "method": {"name": "r²SCAN+rVV10", "program": "dft", "known_error": "On layered crystals in our tests, it missed measured formation enthalpies by 0.08 eV per atom and volumes by 1.9% on average."}, "notes": ["A learned potential took the relaxation's first steps, and DFT finished it. No distortion of lower symmetry was looked for, except any that an order of spins or orbitals brings, so the crystal may be unstable against one.", "The hull is built from a list of measured and predicted phases of these elements, in the same method. Most of those were relaxed by a learned potential and then loosely by DFT, which in a few left the potential's cell as it was.", "Without spin–orbit coupling, which lowers free atoms of Tl, Pb, Bi and Po, the cohesive energy is too high.", "The density takes Po's mass number as 209.", "A label such as Bi1 counts that element's sites, in the structure's order.", "Our list of phases has no other structure of this formula, so none was compared.", "Nearly all the compounds of Po from which the hull is built are copies of like elements' compounds, so a missing competing phase is likelier than usual.", "Polonium has no stable isotope, so this crystal is radioactive.", "Without spin–orbit coupling, the gap in r²SCAN+rVV10 of a compound of Pb, Bi or Po can be far wider than the real one, as it is in PbTe and Bi₂Te₃.", "With spin–orbit coupling a gap in r²SCAN+rVV10 is usually too narrow, so it needn't be nearer the real one than the gap without."], "caution": "Some of these results are doubtful; see the notes after them.", "structure": {"cell": {"a": 4.27, "c": 60.259}, "sites": [["Bi", "3a", 0, 0, 0], ["Bi", "3a", 0, 0, 0.4948], ["Sb", "3a", 0, 0, 0.1015], ["Sb", "3a", 0, 0, 0.6065], ["Po", "3a", 0, 0, 0.1931], ["Po", "3a", 0, 0, 0.4052], ["Po", "3a", 0, 0, 0.9099], ["Se", "3a", 0, 0, 0.3031], ["Se", "3a", 0, 0, 0.6918], ["Se", "3a", 0, 0, 0.7983]], "relaxed_in": "r²SCAN+rVV10", "before_relaxation": {"source": "a guess, made by putting other elements into another crystal's structure, with its cell estimated from like compounds, by learned potentials and a fit to DFT's volumes", "space_group": "R3m", "cell": {"a": 4.298, "c": 62.13}, "sites": [["Bi", "3a", 0, 0, 0], ["Bi", "3a", 0, 0, 0.4944], ["Sb", "3a", 0, 0, 0.1027], ["Sb", "3a", 0, 0, 0.6081], ["Po", "3a", 0, 0, 0.1915], ["Po", "3a", 0, 0, 0.4075], ["Po", "3a", 0, 0, 0.9129], ["Se", "3a", 0, 0, 0.3036], ["Se", "3a", 0, 0, 0.6909], ["Se", "3a", 0, 0, 0.7985]]}}, "values": {"formation_energy_eV_per_atom": -0.245, "energy_above_hull_meV_per_atom": 1, "cohesive_energy_eV_per_atom": 2.86, "band_gap_eV": 0.31, "gap_is_direct": false, "least_direct_gap_eV": 0.32, "density_g_per_cm3": 7.99, "volume_Å3_per_atom": 31.71, "magnetic_order": "none", "formation_energy_with_spin_orbit_eV_per_atom": -0.177, "band_gap_with_spin_orbit_eV": 0.0, "states_at_fermi_level_with_spin_orbit_per_eV_per_atom": null, "dimensions_of_bonding": 2, "is_polar": true, "nearest_neighbours_Å": {"Bi–Se": 2.89, "Sb–Po": 3.04, "Bi–Po": 3.12}, "neighbours": {"Bi1": "6 Se (3 at 2.89 and 3 at 3.06 Å) [BiSe₆ octahedron, angles 88 to 95°]", "Bi2": "3 Se at 3.05 Å and 3 Po at 3.12 Å", "Sb1 and Sb2": "3 Po at 3.04 to 3.05 Å and 3 Se at 3.06 Å", "Po1": "3 Bi at 3.12 Å", "Po2 and Po3": "3 Sb at 3.04 to 3.05 Å", "Se1 and Se3": "3 Sb at 3.06 Å and 3 Bi at 3.05 to 3.06 Å", "Se2": "3 Bi at 2.89 Å [SeBi₃ trigonal pyramid]"}, "shortest_distances_of_other_pairs_Å": {"Po–Po": 3.9}, "lowest_mixture_of_other_formulas": [{"formula": "Bi2PoSe2", "space_group": "R3m", "share_of_atoms": 0.5, "formation_energy_eV_per_atom": -0.357, "structure_is_by_analogy": true}, {"formula": "Sb2Po2Se", "space_group": "R-3m", "share_of_atoms": 0.5, "formation_energy_eV_per_atom": -0.135, "structure_is_by_analogy": true}], "energy_above_that_mixture_meV_per_atom": 1}, "notes_on_the_results": {"notes": ["The values with spin–orbit coupling rest on a further run, with no atom moved. All the others leave it out. In our tests on four compounds of Pb, formation energies lay 0.12 eV per atom below measured enthalpies on average without the coupling, and 0.03 below with it. Its states at the Fermi level have no value with spin–orbit coupling, since the mesh of k-points doesn't resolve so few.", "With a gap as narrow as this crystal's, r²SCAN+rVV10 can put the wrong valley lowest, as it does in Ge.", "Through its 6 Se, Bi1 shares edges with 6 Bi and 3 Sb, and corners with 3 Sb. Through its 3 Se, Bi2 shares edges with 3 Sb, and corners with 6 Bi (Bi–Se–Bi 89°) and 3 Sb. Through its 3 Se, each Sb shares edges with 3 Bi, and corners with 3 Bi and 6 Sb (Sb–Se–Sb 89°). That count leaves out Po.", "The strongest bonds, judged by their lengths, form layers, and the shortest contact between those is Po–Se at 3.75 Å.", "The formation energy is relative to rhombohedral Bi, rhombohedral Sb, simple cubic Po and trigonal Se.", "The relaxed crystal is itself among the listed phases, one built by analogy with a form of Bi₂Sb₂Te₃Se₃.", "No moments survive from a start with parallel spins.", "The band gap is indirect, from a point near k = (0.04, 0, 0.39) to a point near k = (0.01, 0.01, 0). At their nearest, the two edges' k-points lie 0.06 Å⁻¹ apart. The least direct gap lies at a point near k = (0.02, 0, 0.03). Here k is in the reciprocal axes of the conventional cell.", "With spin–orbit coupling any gap is at most 0.02 eV."]}, "run_times": {"relaxation_and_ground_state": ["The learned potential PET-MAD, first guess at the structure, which DFT may not use (10 atoms): 10 s on 4 vCPUs (Intel Xeon).", "r²SCAN+rVV10 single point, 4 runs (10 atoms, 49 k-points): from 17 s (light settings) to 63 s (spin-polarised) on 4 vCPUs, summing to 2.8 min.", "r²SCAN+rVV10 relaxation, 2 runs (10 atoms): 37 s (169 k-points, 4 steps) and 4.5 min (64 k-points, 15 steps) on 16 vCPUs.", "r²SCAN+rVV10 single point with band energies (10 atoms, 100 k-points, bands at 56 k-points): 46 s on 16 vCPUs (Intel Xeon).", "r²SCAN+rVV10 single point with band energies, 3 runs (10 atoms, 100 k-points): from 59 s (bands at 31 k-points) to 1.7 min (bands at 27 k-points) on 4 vCPUs, summing to 4.3 min.", "r²SCAN+rVV10+SOC single point with band energies (10 atoms, 49 k-points, bands at 12 k-points): 2.1 min on 16 vCPUs (Intel Xeon).", "r²SCAN+rVV10+SOC single point with density of states (10 atoms, 64 k-points, 512-point k-mesh for the density of states): 3.3 min on 16 vCPUs (Intel Xeon).", "Together these used 3.5 vCPU-hours."]}}